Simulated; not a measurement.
{"formula": "Ge2SeS", "space_group": "Pmc2_1", "property": "vacancy", "of": {"defect": "Ge vacancy", "site": ["Ge", "2a", 0, 0.1086, 0], "charge": 0}, "method": {"name": "r²SCAN+rVV10 supercell, relaxed in a fixed cell", "program": "dft", "known_error": "In 25 pure metals the vacancy's energy was 0.3 eV from the measured one on average and up to 1.1 eV off, and five vacancies other than O's in compounds with a gap were 0.2 to 1.1 eV too low; no alloy or metallic compound was checked, and of magnetic compounds only two oxides, whose O vacancies were 0.3 and 0.9 eV too high."}, "notes": ["It is in a supercell of 64 atoms that repeats every 11.7 Å.", "A hybrid might put the form with bonded anions lowest, since a functional without exact exchange favours holes that are spread out. HSE with 34.5% exact exchange and spin–orbit coupling puts the Te–Te pair of CdTe's Cd vacancy 0.52 eV under the tetrahedral form (Kavanagh et al., arXiv:2103.00984).", "This functional tends to spread holes that may really be localised, with a distortion and a deep level, and no starting structure was made to localise a single one.", "Only the neutral defect was calculated, though in a crystal with a gap a charged one may cost less.", "An element's sites are numbered in the order in which the structure lists them.", "The remaining notes are on the crystal's structure and ground state.", "The gap in r²SCAN+rVV10 is typically 20 to 30% too narrow, by our tests."], "caution": "Some of these results are doubtful; see the notes after them.", "structure": {"cell": {"a": 3.703, "b": 4.499, "c": 10.748}, "sites": [["Ge", "2a", 0, 0.1086, 0], ["Ge", "2b", 0.5, 0.3558, 0.2485], ["Se", "2a", 0, 0.2617, 0.7685], ["S", "2b", 0.5, 0.2392, 0.4682]], "relaxed_in": "r²SCAN+rVV10", "starting_structure": "a calculated one from the Materials Project"}, "values": {"formation_energy_with_its_atom_put_in_its_element_eV": 1.41, "the_same_with_no_atom_moved_eV": 1.85, "element_as": "Ge (space group Fd-3m)", "change_of_net_moment_muB": 0.0}, "ground_state": {"method": "r²SCAN+rVV10", "program": "dft", "energy_above_hull_meV_per_atom": 31, "magnetic_order": "none"}, "notes_on_the_results": {"notes": ["Of the sites that DFT relaxed, the cheapest is Ge1.", "Relaxing moves the nearest atoms: 2 S by 0.07 Å outwards; 1 Se by 0.16 Å inwards.", "The crystal's gap in r²SCAN+rVV10 is 1.24 eV, and the vacancy leaves 2.0 holes in the valence band or near it. Electrons or holes crowd the band of so small a cell, and an estimate of that, 0.08 eV, has been taken off the energy.", "A learned potential (PET-OMat) gave DFT its first guesses, and found no other low minimum by pushing the atoms around this vacancy. Four further starting structures for DFT had a new bond between two of the vacancy's anions. Those gave no clearly lower form. Also relaxed: Ge2 from its first guess, 0.09 eV higher (its largest move is Ge's 0.18 Å); Ge2 from a starting structure with bonded anions, 0.34 eV higher (its largest move is Se's 0.83 Å and its shortest new contact is S–Se at 2.35 Å); Ge1 from a starting structure with bonded anions, 1.10 eV higher (its largest move is S's 0.83 Å and its shortest new contact is S–S at 2.08 Å).", "The crystal lies above a mixture that has elemental Ge, so Ge's chemical potential in it may be above the element's, which would raise the energy by as much."]}, "run_times": {"this_property": ["The learned potential PET-OMat, relaxations of a supercell with a vacancy (63 atoms, 2 defect positions): 24 s on 16 vCPUs (Intel Xeon).", "r²SCAN+rVV10 relaxation in a fixed cell, 7 runs (9 k-points): from 41 s (64 atoms, 5 steps) to 1.9 min (63 atoms, 12 steps) on 16 vCPUs (AMD EPYC), summing to 9.8 min.", "r²SCAN+rVV10 single point, 17 runs: from 30 s (63 atoms, 9 k-points) to 3.3 min (63 atoms, 9 k-points, spin-polarised) on 16 vCPUs (AMD EPYC), summing to 23 min.", "r²SCAN+rVV10 single point, 2 runs (8 atoms): 13 s (72 k-points) and 15 s (128 k-points) on 4 vCPUs (AMD EPYC).", "Together these used 8.8 vCPU-hours.", "Its runs, timed or not, include those on the perfect crystal, but not any shared ones behind its element's energy."]}}